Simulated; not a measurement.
{"formula": "Ti8CO4", "space_group": "P-4m2", "property": "optical response and colour of a metal", "method": {"name": "r²SCAN", "program": "dft", "known_error": "In our tests on 21 metals, its reflectance near 633 nm missed the measured one by 4 percentage points in the median, but by 19 to 28 in copper, TiN and AuAl₂, and in an earlier test by 38 in VN."}, "notes": ["The spectrum is that of independent particles, without local fields or spin–orbit coupling. The free electrons' damping isn't calculated, but taken as 0.1 eV. The transitions between bands are smeared by 0.1 eV, and their lifetimes, which would smooth peaks and dips, are left out.", "A reflectance is a flat surface's at normal incidence, and the colour is that of its mirror reflection in daylight. They and ε are means over polarisations. The film is free-standing and has that mean ε, and the sunlight is AM1.5G. The sphere is far smaller than the wavelength, and a value for a range is a mean over photon energy.", "The lowest plasmon is taken as the first energy at which ε₁ rises through zero with an ε₂ under 2, or under 5 if that zero is sharp. The strongest peak of energy loss can lie far higher. Over 8 eV ε₁ often grazes zero, so the plasmon can be many eV wide, and another zero could have counted. Its energy hasn't been tested against measurement."], "values": {"unscreened_plasma_energy_of_free_electrons_eV": 2.25, "polarisation_of_plasmon_and_onset": "none, as they are those of the mean ε", "lowest_plasmon_eV": 13.24, "interband_onset_eV": null, "reflectance_percent": {"450 nm": 58, "550 nm": 60, "633 nm": 62, "650 nm": 62}, "permittivity_at_633_nm": {"ε1": -6.9, "ε2": 22}, "interband_ε2": {"0.5 eV": 88, "0.75 eV": 59, "1 eV": 46, "1.25 eV": 34, "1.5 eV": 28, "2 eV": 21, "3 eV": 10, "5 eV": 7.6}, "plasmonic_quality_−ε1/ε2_at_633_nm": 0.32, "colour_CIELAB": {"L*": 82, "a*": 0, "b*": 2, "C*": 2}, "sunlight_absorbed_by_an_opaque_piece_percent": 38, "daylight_through_a_10_nm_film_percent": 22, "width_of_hyperbolic_range_eV": 0.0, "absorption_of_a_small_sphere_in_water_um2_per_um3": {"400 to 700 nm": 17, "700 to 1350 nm": 4.4}, "mean_interband_ε2_from_800_to_2500_nm": 49}, "structure": {"cell": {"a": 4.23, "c": 8.37}, "sites": [["Ti", "2e", 0, 0, 0.2499], ["Ti", "2f", 0.5, 0.5, 0.2564], ["Ti", "2g", 0, 0.5, 0.0033], ["Ti", "2g", 0, 0.5, 0.5003], ["C", "1a", 0, 0, 0], ["O", "1b", 0.5, 0.5, 0], ["O", "1c", 0.5, 0.5, 0.5], ["O", "2g", 0, 0.5, 0.2509]], "relaxed_in": "r²SCAN", "starting_structure": "a calculated one, made by putting other elements into a structure from the Materials Project or the Crystallography Open Database and relaxing it with the learned potential PET-OMat"}, "ground_state": {"method": "r²SCAN", "program": "dft", "energy_above_hull_meV_per_atom": 106, "magnetic_order": "none"}, "notes_on_the_results": {"notes": ["The free electrons' plasma energy is 2.25 eV (2.2 across c and 2.3 along c). The mean ε₁ first rises through zero at 0.47 eV, but with an ε₂ of 93 that is too damped to count as a plasmon. The lowest zero that is sharp, or has little loss, is the plasmon at 13.24 eV.", "The mean ε₂ of the transitions between bands is already over 1 at 0.3 eV, the lowest energy that is looked at, so no onset is given. A clear window, in which it stays under 1 just above the plasmon, is looked for only where the plasmon lies under 5 eV.", "At 633 nm, depending on the polarisation, it reflects 59% across c and 67% along c, a contrast of 9 points by the unrounded values.", "The absorption of a small sphere of it in water has no strong, clear peak between 0.5 and 5 eV, but rises to 68 μm² per μm³ by 5 eV. The sphere's plasmon needs ε₁ near −3.5 and a small ε₂.", "From 6.85 eV to 7.35 eV, ε₁ is negative for one polarisation and positive for another, and that is the widest of several such stretches. But to count as hyperbolic it has to be larger in size than ε₂ in both, and no such range is 0.05 eV wide. Within that stretch it comes nearest at 7.24 eV, where ε is −0.31 + 2.3i across c and 0.39 + 2.9i along c."]}, "run_times": {"this_property": ["r²SCAN single point with independent-particle optics (13 atoms, 384 k-points, 89 empty bands): 81 min on 4 vCPUs (AMD EPYC)."]}}